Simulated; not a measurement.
{"formula": "CuI", "space_group": "F-43m", "property": "the optical frequencies, with the atoms that move in each", "method": {"name": "lattice dynamics at Γ, starting from the crystal as relaxed in HSE06+D3", "program": "our DFT code", "run_in": "HSE06+D3", "as_run": ["Our DFT code calculated the vibrations at Γ by perturbation theory in HSE06+D3, for the relaxed crystal."], "in_general": "The harmonic frequencies at the zone centre of the primitive cell are calculated in the ground state's own method and magnetic order, for a metal or an insulator. They leave out the longitudinal shift, anharmonicity and the rest of the zone, so they can't show that a crystal is stable. Against 15 or more crystals' measurements, r²SCAN's and HSE06's highest frequency was typically 2 or 3% off, more if soft. Our DFT code gives the force constants, or VASP the forces on displaced atoms, from which our own scripts take them. The scripts impose the crystal's symmetry and the acoustic sum rule, and find the modes."}, "notes": ["Our DFT code calculated the vibrations at Γ by perturbation theory in HSE06+D3, for the relaxed crystal."], "values": {"lowest_optical_vibration_at_Γ_in_cm⁻¹": 146, "highest_vibration_at_Γ_without_the_longitudinal_shift_in_cm⁻¹": 146}, "structure": {"cell": {"a": 5.965}, "sites": [["Cu", "4a", 0, 0, 0], ["I", "4c", 0.25, 0.25, 0.25]], "relaxed_in": "HSE06+D3", "starting_structure": "a measured one from the Crystallography Open Database"}, "notes_on_the_results": {"notes": ["Optical vibrations at Γ in cm⁻¹: 146 (×3). Its kinetic energy is 67% Cu and 33% I. In a polar crystal these are the transverse frequencies.", "Each element's frequency in cm⁻¹, if one of its atoms moved in every primitive cell, all in step, with the other atoms held, as a root mean square over sites and directions: Cu 119 and I 84. The root mean square of all the frequencies at Γ, with the three acoustic ones as zero, is 103 cm⁻¹."]}, "run_times": {"this_calculation": ["Our DFT code, HSE06+D3 DFPT Γ-point phonons with their ground state (2 atoms, 7×7×7 k-mesh): 71 s on 16 vCPUs (Intel Xeon)."]}}